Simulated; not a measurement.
{"formula": "KAgO", "space_group": "I4/mmm", "property": "point defect", "of": {"defect": "F on O's site"}, "method": {"name": "r²SCAN supercell at one k-point, searched from several starting structures in PBEsol, relaxed in VASP, given its energies by single points in our DFT code, corrected for its size, and set against HSE06's band edges", "program": "VASP 6.6.1 for the supercells' structures, with our DFT code for their energies, our DFT code for the band edges and the permittivity, and pydefect 0.10.1 for the correction", "known_error": "Twenty donors' levels were 0.15 eV from measured ones on average, but the seven deeper than 0.1 eV were 0.4 off and the worst 1.4; formation energies were 0.5 eV off for Schottky and Frenkel pairs, nearly all in halides, and a like calculation of neutral oxygen vacancies was 0.8 eV off. All those tests but the oxygen vacancies' had VASP's energies for the supercells, and not our DFT code's. The cells weren't relaxed again in our DFT code, which would usually change the energies only slightly. A capture's relaxation and emission peak are more sensitive to that."}, "notes": ["Charges from +1 to −1 were calculated, in a supercell of 48 atoms whose images lie 10.9 Å apart. There, at one mean-value k-point, away from Γ, VASP relaxed eleven defect structures with PBEsol, and then, with r²SCAN, the best at each charge that the defect held. A relaxation stops, often at its first step in the second functional, once it is predicted to gain under 4 meV more in the first or 8 meV in the second, and that gain is counted. One that runs out of steps may have up to 50 meV left. The size correction (after Kumagai and Oba) uses a static permittivity of 5.0 to 6.3 by axis.", "F₂ and O₂ are taken as no richer than at 1000 K and 1 bar, and all else is at 0 K.", "The remaining notes are on the crystal's structure and ground state.", "r²SCAN puts Cu's and Ag's filled d levels too high, so such a compound's gap is typically 0.8 to 1.5 eV too narrow, and can close."], "caution": "Some of these results are doubtful; see the notes after them.", "values": {"host_band_gap_eV": 2.94, "stable_charges": [1, 0, -1], "transition_levels": [{"charges": "+1/0", "above_valence_band_eV": 1.94, "below_conduction_band_eV": 1.0}, {"charges": "0/-1", "above_valence_band_eV": 2.26, "below_conduction_band_eV": 0.68}], "formation_energy_with_fermi_level_at_valence_band_top_eV": {"+1": 0.75, "0": 2.69, "-1": 4.95}, "formation_energy_with_fermi_level_in_mid_gap_eV": 2.22, "growth_for_these_energies": {"favours_the_defect": "most", "chemical_potentials_from_elements_at_0_K_eV": {"F": -4.29, "O": -1.1}, "in_equilibrium_with": ["elemental Ag", "solid KF from the Materials Project"]}, "unpaired_electrons": {"+1": 0, "0": 1, "-1": 0}, "capture_of_a_carrier": {"charge_before": 0, "captures": "hole", "zero_phonon_line_eV": 1.94, "relaxation_energy_eV": 0.78, "mean_phonon_energy_meV": 29, "huang_rhys_factor": 26.3, "classical_barrier_to_nonradiative_capture_eV": 0.44, "emission_peak_if_radiative_eV": 1.17, "emission_width_at_300_K_eV": 0.5}}, "structure": {"cell": {"a": 9.837, "c": 5.447}, "sites": [["K", "8i", 0.3213, 0, 0], ["Ag", "8h", 0.3513, 0.3513, 0], ["O", "8j", 0.2049, 0.5, 0]], "relaxed_in": "r²SCAN", "starting_structure": "a measured one from the Crystallography Open Database"}, "ground_state": {"method": "r²SCAN", "program": "our DFT code", "energy_above_hull_meV_per_atom": 0, "magnetic_order": "none"}, "notes_on_the_results": {"notes": ["Aligned by the mean electrostatic potential, HSE06's valence-band top lies 0.75 eV below r²SCAN's, and its conduction-band bottom 0.31 eV above r²SCAN's, whose gap is 1.88 eV with the supercell's settings. Unless it is said below, a deep level stays put while those edges move, so its depth changes by that edge's shift.", "The formation energies and levels are from single points in our DFT code with r²SCAN, at the same k-point, on the structures that VASP relaxed: the perfect cell's and the defect's at charges of +1, 0 and −1. The elements' energies are our DFT code's too, as the chemical potentials are. The structures, the spins, the orbitals that decide which states count and the relaxation that follows a capture are VASP's. So are r²SCAN's own gap and band edges above.", "At a charge of +1, it has 2 Ag at 2.16 Å and 4 K at 2.73 to 2.79 Å, where O had 2 Ag at 2.05 Å and 4 K at 2.67 to 2.74 Å. At a charge of 0, with one unpaired electron and 80% of the atoms' spin on two Ag, two O and one F, it has 2 Ag at 2.41 to 2.50 Å and 4 K at 2.55 to 2.72 Å, where O had 2 Ag at 2.05 Å and 4 K at 2.67 to 2.74 Å, and lies 0.5 Å off the site. At a charge of −1, it has 4 K at 2.38 to 2.62 Å, where O had 2 Ag at 2.05 Å and 4 K at 2.67 to 2.74 Å (of which 2 Ag are now 3.05 to 3.16 Å away), and lies 1.0 Å off the site.", "At a charge of 0 the defect can capture a hole from the valence-band top, which frees 1.94 eV. The atoms then move, by 4.7 amu^½ Å in mass-weighted distance, and give 0.78 eV to phonons, so the emission peaks at 1.17 eV. Of that relaxation, 0.18 eV is the correction for the cell's size, mostly for the ions' polarisation beyond it. The motion and its forces are only those within the cell. By the forces that set off that motion, the phonons' mean energy is 29 meV, and so the Huang–Rhys factor is 26. That makes the band 0.36 eV wide at half its height in the cold, and 0.50 eV at 300 K. The two states' parabolas cross 0.44 eV up, which is the classical barrier to capture without light. Any error in HSE06's gap passes into these energies. Stiff modes rule the phonons' mean energy, so the Huang–Rhys factor is a lower bound. In our tests in GaN, this method's emission peaks were 0.15 to 0.9 eV too low.", "Only the nearest neighbours are listed, so longer bonds may be left out. HSE06 often makes so wide a gap too narrow, by a few tenths of an eV or, in the widest, by over 2 eV, so levels may lie further from one edge or both than is given, and one just inside the true gap may be missed. The edges' error also passes into the formation energies of charged states, and of those with a shallow or localised carrier."]}, "run_times": {"this_property": ["Our DFT code, r²SCAN single point (12 atoms, 45 k-points): 5 s on 4 vCPUs (Intel Xeon).", "Our DFT code, HSE06 single point with band energies (12 atoms, 45 k-points, bands at 2 k-points): 47 s on 16 vCPUs (Intel Xeon).", "Our DFT code, r²SCAN single point with band energies (12 atoms, 81 k-points, bands at 4 k-points): 7 s on 4 vCPUs (Intel Xeon).", "Our DFT code, r²SCAN DFPT Γ-point phonons, permittivity and Born charges with their ground state (12 atoms, 81 k-points, further k-points of its own for the field's response): 36 s on 16 vCPUs (AMD EPYC).", "pydefect, finite-size charge corrections, 12 runs: 2 s each on 4 vCPUs, summing to 24 s.", "Our DFT code, r²SCAN single point, 4 runs (48 atoms, 1 k-point): from 15 s to 41 s (both of those: charged cell) on 4 vCPUs (Intel Xeon), summing to 2.0 min.", "Its runs, timed or not, include those on the perfect crystal, and any on an element, but not those behind its hull of competing phases."]}}